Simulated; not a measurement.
{"formula": "YHf2Zr3N6", "space_group": "C2/m", "property": "optical response and colour of a metal", "method": {"name": "r²SCAN", "program": "dft", "known_error": "In our tests on 21 metals, its reflectance near 633 nm missed the measured one by 4 percentage points in the median, but by 19 to 28 in copper, TiN and AuAl₂, and in an earlier test by 38 in VN."}, "notes": ["The spectrum is that of independent particles, without local fields or spin–orbit coupling. The free electrons' damping isn't calculated, but taken as 0.1 eV. The transitions between bands are smeared by 0.1 eV, and their lifetimes, which would smooth peaks and dips, are left out.", "A reflectance is a flat surface's at normal incidence, and the colour is that of its mirror reflection in daylight. They and ε are means over polarisations. The film is free-standing and has that mean ε, and the sunlight is AM1.5G. The sphere is far smaller than the wavelength, and a value for a range is a mean over photon energy.", "The lowest plasmon is taken as the first energy at which ε₁ rises through zero with an ε₂ under 2, or under 5 if that zero is sharp. The strongest peak of energy loss can lie far higher."], "structure": {"cell": {"a": 14.2, "b": 3.252, "c": 6.542, "beta": 103.26}, "sites": [["Y", "2a", 0, 0, 0], ["Hf", "4i", 0.3329, 0, 0.665], ["Zr", "2c", 0, 0, 0.5], ["Zr", "4i", 0.3339, 0, 0.1684], ["N", "4i", 0.1689, 0, 0.5769], ["N", "4i", 0.1712, 0, 0.0941], ["N", "4i", 0.4958, 0, 0.737]], "relaxed_in": "r²SCAN", "starting_structure": "a calculated one from the Alexandria database"}, "values": {"unscreened_plasma_energy_of_free_electrons_eV": 6.58, "least_unscreened_plasma_energy_over_polarisations_eV": 5.6, "polarisation_of_plasmon_and_onset": "in the direction in which the crystal conducts best", "lowest_plasmon_eV": 2.98, "interband_onset_eV": null, "width_of_clear_window_above_plasmon_eV": 0.05, "reflectance_percent": {"450 nm": 61, "550 nm": 88, "633 nm": 92, "650 nm": 92}, "permittivity_at_633_nm": {"ε1": -12, "ε2": 1.9}, "interband_ε2": {"0.5 eV": 75, "0.75 eV": 38, "1 eV": 12, "1.25 eV": 5.5, "1.5 eV": 3.1, "2 eV": 1.3, "3 eV": 1.2, "5 eV": 3.9}, "plasmonic_quality_−ε1/ε2_at_633_nm": 6.0, "colour_CIELAB": {"L*": 95, "a*": -7, "b*": 23, "C*": 24}, "sunlight_absorbed_by_an_opaque_piece_percent": 16, "daylight_through_a_10_nm_film_percent": 72, "width_of_hyperbolic_range_eV": 0.0, "absorption_of_a_small_sphere_in_water_um2_per_um3": {"400 to 700 nm": 61, "700 to 1350 nm": 1.2}, "mean_interband_ε2_from_800_to_2500_nm": 24}, "ground_state": {"method": "r²SCAN", "program": "dft", "energy_above_hull_meV_per_atom": 51, "magnetic_order": "none"}, "notes_on_the_results": {"notes": ["The free electrons' plasma energy is 6.58 eV (7.2 at 43° from a, 6.9 along b and 5.6 at 29° from c). The plasmon is given for light polarised in the direction in which the crystal conducts best. With the transitions between bands, the lowest plasmon lies at 2.98 eV, where that polarisation's ε₁ rises through zero and ε₂, with the free electrons' part, is 1.1.", "For light polarised in the direction in which the crystal conducts best, the ε₂ of the transitions between bands is already over 1 at 0.3 eV, the lowest energy that is looked at, so no onset is given. But it falls under 1 higher up. Counting only energies below 5 eV, it stays there longest from 1.73 eV, and that stretch ends at 3.04 eV. It stays under 1 from the plasmon up to 3.04 eV, which is a clear window of 0.05 eV, less than the transitions are smeared by.", "At 633 nm, depending on the polarisation, the reflectance runs from 89 to 94%, a contrast of 5 points.", "Between 0.5 and 5 eV, a small sphere of it in water absorbs with its most prominent peak at 2.56 eV, where its cross-section for each volume is 283 μm² per μm³ and ε is −3.5 + 0.75i for the polarisation that absorbs most. The sphere's plasmon needs ε₁ near −3.5 and a small ε₂."]}, "run_times": {"this_property": ["r²SCAN single point with independent-particle optics (12 atoms, 450 k-points, 225-point k-mesh for the optics, 144 bands, k·p interpolation between the k-points): 62 s on 16 vCPUs (AMD EPYC)."]}}